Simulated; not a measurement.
{"formula": "YMgIn", "space_group": "P-62m", "property": "Raman spectrum", "method": {"name": "harmonic modes at Γ, from force constants by perturbation theory in r²SCAN", "program": "The DFT code, with our own scripts for the modes and their symmetries", "known_error": "In our tests on 8 metals, half of 23 measured Raman lines were met within 2.1%, but three were 13 to 15% off."}, "notes": ["The lines' areas aren't calculated.", "The k-points can move a metal's low modes far: in our tests a denser mesh raised one by half in one metal, and made a large imaginary one real in another."], "caution": "Some of these results are doubtful; see the notes after them.", "values": {"lines_allowed_by_symmetry": 10, "strongest_line_cm-1": null, "strongest_line_percent_of_area": null, "strongest_line_efficiency_1e-9_per_cm_per_sr": null, "total_efficiency_1e-9_per_cm_per_sr": null, "lines": [{"frequency_cm-1": 95, "symmetry": "E′", "kinetic_energy_and_motion": "In 80%, Y 20%"}, {"frequency_cm-1": 97, "symmetry": "A1′", "kinetic_energy_and_motion": "Y 99%"}, {"frequency_cm-1": 107, "symmetry": "E′", "kinetic_energy_and_motion": "In 87%"}, {"frequency_cm-1": 122, "symmetry": "E″", "kinetic_energy_and_motion": "Y 98%"}, {"frequency_cm-1": 124, "symmetry": "E′", "kinetic_energy_and_motion": "Y 65%, In 34%"}, {"frequency_cm-1": 140, "symmetry": "E′", "kinetic_energy_and_motion": "Y 67%, In 29%"}, {"frequency_cm-1": 202, "symmetry": "E″", "kinetic_energy_and_motion": "Mg 98%"}, {"frequency_cm-1": 210, "symmetry": "E′", "kinetic_energy_and_motion": "Mg 82%"}, {"frequency_cm-1": 248, "symmetry": "E′", "kinetic_energy_and_motion": "Mg 92%"}, {"frequency_cm-1": 277, "symmetry": "A1′", "kinetic_energy_and_motion": "Mg 99%"}], "optical_modes_by_where_symmetry_allows_them": {"Raman": "2A1′ + 2E″", "infrared": "3A2″", "Raman and infrared": "6E′", "neither Raman nor infrared": "A1″ + 2A2′"}}, "structure": {"cell": {"a": 7.523, "c": 4.666}, "sites": [["Y", "3f", 0.4341, 0, 0], ["Mg", "3g", 0.7587, 0, 0.5], ["In", "1a", 0, 0, 0], ["In", "2d", "1/3", "2/3", 0.5]], "relaxed_in": "r²SCAN", "starting_structure": "a calculated one from the Materials Project"}, "ground_state": {"method": "r²SCAN", "program": "dft", "energy_above_hull_meV_per_atom": 0, "magnetic_order": "none"}, "notes_on_the_results": {"notes": ["In r²SCAN the crystal has no gap, so any laser would be in resonance.", "A separate calculation of its harmonic spectrum, by frozen waves, found no imaginary mode at its own wavevectors."]}, "run_times": {"this_property": ["r²SCAN DFPT Γ-point phonons with their ground state (9 atoms, 539 k-points): 11 min on 16 vCPUs (AMD EPYC)."]}}